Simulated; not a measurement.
{"formula": "CaLa2SnN", "space_group": "P4/mmm", "property": "plasma frequency and Fermi velocity", "method": {"name": "r²SCAN+rVV10", "program": "The DFT code and BoltzTraP2 26.3.1", "known_error": "In our tests on 28 metals, its plasma frequencies missed the measured ones by 13% in the median and were mostly too high, most of all in the magnets Fe and FeSn, at 1.7 and 2.6 times the measured."}, "notes": ["BoltzTraP2 interpolated the bands from 165 irreducible k-points. The sums over the Fermi surface are at 300 K, without spin–orbit coupling. The plasma frequency is Drude's, unscreened. All electrons are taken to have one mean free path λ, which isn't calculated. Correlations that make electrons heavier are left out."], "structure": {"cell": {"a": 5.077, "c": 4.921}, "sites": [["Ca", "1a", 0, 0, 0], ["La", "2e", 0, 0.5, 0.5], ["Sn", "1c", 0.5, 0.5, 0], ["N", "1b", 0, 0, 0.5]], "relaxed_in": "r²SCAN+rVV10", "starting_structure": "a calculated one from the Alexandria database"}, "values": {"plasma_frequency_eV": 3.21, "rms_fermi_velocity_1e5_m_per_s": 4.79, "resistivity_times_mean_free_path_1e-16_ohm_m2": 23.3, "lowest_plasma_frequency_eV": 3.16, "highest_plasma_frequency_eV": 3.23, "resistivity_times_mean_free_path_along_best_axis_1e-16_ohm_m2": 22.9, "resistivity_times_mean_free_path_along_worst_axis_1e-16_ohm_m2": 24.4}, "ground_state": {"method": "r²SCAN+rVV10", "program": "dft", "energy_above_hull_meV_per_atom": 11, "magnetic_order": "none"}, "notes_on_the_results": {"notes": ["The plasma frequency is 3.23 eV in the ab plane and 3.16 along c, with a root mean square of 3.21. On their own k-mesh, these sums have 0.44 states per eV and atom at the Fermi level.", "The resistivity times λ is 22.9 × 10⁻¹⁶ Ω m² in the ab plane and 24.4 along c, with a harmonic mean of 23.3."]}, "run_times": {"this_property": ["r²SCAN+rVV10 single point with band energies, 2 runs (5 atoms, 360 k-points): 17 s (bands at 70 k-points) and 18 s (bands at 165 k-points) on 4 vCPUs (AMD EPYC).", "r²SCAN+rVV10 single point with band energies (5 atoms, 360 k-points, bands at 320 k-points): 10 s on 16 vCPUs (AMD EPYC).", "BoltzTraP2, band interpolation and Boltzmann transport, 2 runs (5 atoms, 5 bands): 3 s (70 irreducible k-points) and 3 s (165 irreducible k-points) on 4 vCPUs (Intel Xeon).", "Together these used 5.4 vCPU-minutes."]}}